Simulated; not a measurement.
{"formula": "CsI", "space_group": "Pm-3m", "property": "the gap and the moments in a hybrid functional", "method": {"name": "a hybrid functional, starting from the crystal as relaxed in r²SCAN+rVV10", "program": "dft", "settings": {"hybrid": "r2SCAN0"}, "run_in": "r²SCAN0", "as_run": ["The DFT code calculated the crystal as relaxed in r²SCAN+rVV10, with no atom moved, in r²SCAN0, which has 25% exact exchange at every range, with the rest of exchange and correlation from r²SCAN."], "in_general": "Bands and any moments are made self-consistent in the hybrid from the ground state's magnetic order, with atoms held and without spin–orbit coupling. The less a crystal screens, the more exact exchange it needs. In our tests against 125 nonmagnetic solids' measured gaps, HSE06 was mostly nearer where PBE0 gave under 5 eV, which averaged 0.5 too wide. PBE0 was nearer above. Beyond 6.5 eV both fell short. The DFT code gives the levels and the moments, and our own scripts find the band edges among them.", "caveats": ["Spin–orbit coupling, which is left out, may narrow this gap. In our tests on 207 iodides, pooled over methods from PBE and r²SCAN to hybrids and G₀W₀, it took 0.2 eV off the gap in the median, and up to 0.5."]}, "notes": ["The DFT code calculated the crystal as relaxed in r²SCAN+rVV10, with no atom moved, in r²SCAN0, which has 25% exact exchange at every range, with the rest of exchange and correlation from r²SCAN."], "structure": {"cell": {"a": 4.537}, "sites": [["Cs", "1a", 0, 0, 0], ["I", "1b", 0.5, 0.5, 0.5]], "relaxed_in": "r²SCAN+rVV10", "starting_structure": "a measured one from the Crystallography Open Database"}, "values": {"band_gap_by_r²SCAN0_in_eV": 6.05}, "notes_on_the_results": {"notes": ["Band gap (r²SCAN0): 6.05 eV, indirect, from M to Γ. The least direct gap is 6.14 eV, at Γ. Spin–orbit coupling, which is left out, may narrow this gap. In our tests on 207 iodides, pooled over methods from PBE and r²SCAN to hybrids and G₀W₀, it took 0.2 eV off the gap in the median, and up to 0.5. r²SCAN+rVV10's own gap is 4.53 eV, and its least direct gap is 4.61 eV."]}, "run_times": {"this_calculation": ["r²SCAN0 single point with band energies (2 atoms, 54 k-points, bands at 2 k-points): 5 s on 16 vCPUs (AMD EPYC)."]}}